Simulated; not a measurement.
{"formula": "Cs2CuCdCl6", "space_group": "I4/mmm", "property": "refractive index and optical absorption", "method": {"name": "r²SCAN+rVV10 by independent particles, moved to HSE06's gap, without excitons, local fields, phonons or spin–orbit coupling", "program": "dft", "known_error": "We have no test on magnets, and in our tests on 54 other crystals with direct gaps over 1.2 eV, it missed the refractive index measured below the gap by 3% on average."}, "notes": ["The onsets share the error of HSE06's gap. In our tests on 44 magnetic insulators of 3d metals, HSE06 missed the measured gap, mostly an edge of absorption, by 0.7 eV on average, and was usually too wide.", "The remaining notes are on the crystal's structure and ground state.", "Without a U, the gap in r²SCAN+rVV10 of a compound with moments on an open d shell can be several times too narrow.", "r²SCAN+rVV10 can choose the wrong magnetic order, or give one to a crystal that really has none."], "caution": "Some of these results are doubtful; see the notes after them.", "structure": {"cell": {"a": 7.106, "c": 10.616}, "sites": [["Cs", "4d", 0, 0.5, 0.25], ["Cu", "2a", 0, 0, 0], ["Cd", "2b", 0, 0, 0.5], ["Cl", "4e", 0, 0, 0.268], ["Cl", "8h", 0.2292, 0.2292, 0]], "relaxed_in": "r²SCAN+rVV10", "starting_structure": "a calculated one from the Alexandria database"}, "values": {"refractive_index_at_long_wavelengths": 1.89, "electronic_permittivity": 3.59, "refractive_index_at_589_nm": 2.02, "refractive_index_at_589_nm_by_polarisation": {"across c": 2.09, "along c": 1.88}, "birefringence_at_long_wavelengths": 0.127, "birefringence_at_589_nm": 0.215, "abbe_number": null, "onset_of_direct_absorption_at_1_per_μm_eV": 2.53, "onset_above_band_gap_eV": 0.17, "onset_of_direct_absorption_at_10_per_μm_eV": 2.88, "direct_absorption_at_589_nm_per_μm": 0, "efficiency_of_an_ideal_solar_cell_0.5_μm_thick_by_direct_absorption_percent": 10.9}, "ground_state": {"method": "r²SCAN+rVV10", "program": "dft", "energy_above_hull_meV_per_atom": 15, "magnetic_order": "antiferromagnetic"}, "notes_on_the_results": {"notes": ["Every transition is moved up by 1.53 eV, which makes the least direct gap 2.53 eV, as in HSE06. The band gap in HSE06 is 2.37 eV, and without phonons nothing is absorbed between the two.", "The transition across r²SCAN+rVV10's least direct gap is weak: its Kane energy 2|p|²/m is 0.01 eV, as a mean over polarisations (0.02 across c and 0.00 along c). No transition at that point up to 3.0 eV higher has a mean Kane energy of 1 eV.", "The polarisations' onsets lie close together: their spread, from where one reaches 1 per μm to where all do, is 0.02 eV.", "Up to 10 eV, the mean ε₂, smoothed by 0.1 eV, has peaks of 3.2 at 3.4 eV, 0.97 at 4.7 eV, 1.2 at 5.8 eV and 1.3 at 6.5 eV.", "The mean index rises by 0.3098 from 656 to 486 nm, for an Abbe number of 3.3, which doesn't count, since the crystal absorbs at or near those wavelengths.", "Sunlight (AM1.5G) offers 7.9 mA/cm² above the band gap of 2.37 eV, of which a film 500 nm thick on a mirror, with no reflection at its front, absorbs 5.8 by direct transitions. With only the radiative loss of a perfect absorber with that gap, a film's efficiency would be 10.9%. That is as uncertain as the absorption near the edge.", "The shift exceeds the gap that it corrects, so the strength of the absorption near the edge is uncertain. Where that absorption is strong, the index is uncertain too, even at long wavelengths. In a magnet one shift for all transitions is crude, and those within an ion's own shell, which colour many such crystals, are missing.", "The order of its spins splits polarisations that the given structure makes alike, so the spread of the onsets is unsure, and the birefringence may owe something to that order."]}, "run_times": {"this_property": ["HSE06 single point with band energies (20 atoms, 16 k-points, bands at 5 k-points, spin-polarised): 73 s on 16 vCPUs (Intel Xeon).", "r²SCAN+rVV10 single point with independent-particle optics (20 atoms, 72 k-points, 36-point k-mesh for the optics, 195 bands, k·p interpolation between the k-points, spin-polarised): 98 s on 16 vCPUs (Intel Xeon).", "r²SCAN+rVV10 single point with independent-particle optics (20 atoms, 72 k-points, 1 k-point for the optics, 31 empty bands, spin-polarised): 39 s on 16 vCPUs (Intel Xeon).", "Together these used 56 vCPU-minutes."]}}